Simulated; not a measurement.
{"material": "amorphous Al₀.₉Hf₀.₁O₁.₅₅ on Si₃Ge", "family": "amorphous insulators on silicon, germanium and other cubic channels", "design": {"channel": "Si3Ge", "host": "Al", "guest": "Hf", "share": 0.1, "nitrogen": 0}, "what": "one cell of amorphous Al₀.₉Hf₀.₁O₁.₅₅", "formula": "Al42Hf5O73", "method": "Quenched from the melt with the learned potential PET-MAD, which also gave the vibrations, and relaxed with its cell in r²SCAN (our DFT code). The gap with vibrations is from one snapshot, so its difference from the gap at rest is noisy. A gap is at Γ. It passes over one filled level for every 20 anions, and up to as many empty ones that are spread over fewer than ten atoms. Our DFT code is version 0.2.0, and VASP is version 6.6.1, in our patched build r10. PET-MAD gives forces in two ways, as the gradient of its energy and by a quicker direct prediction, which needn't agree with it. This cell was quenched with the gradient, and the glasses in the method's own check against measurements with the direct forces. The optical permittivity is from r²SCAN in VASP.", "check_against_measurements": {"summary": "This method failed its check, against internal photoemission from one group on 12 channels and photoemission from seven groups on silicon. Between channels, a change in the insulator's conduction edge over the channel's valence edge was 0.68 eV off (root mean square), where 0.5 was allowed and predicting no change gives 0.70. A change of insulator was 0.69 eV off for electrons, against 0.64, and 0.87 for holes, against 0.92. Without silica, both were about twice as far off as predicting no change. Against internal photoemission, the conduction edges of insulators other than silica lay 0.5 eV too low on silicon, on average, and 0.5 eV too high on germanium. Barriers for holes were 0.7 eV too high on average, and Al₂O₃'s and HfO₂'s on silicon 0.9 to 2.3 eV too high. Nine of the alloy channels weren't compared, SiGe among them. The channel's gap, which the barrier for electrons subtracts, is unchecked, as are the density, the permittivity and the bonds.", "properties": {}}, "caveats": ["By our own rule, a cell is partly crystallised if its cations' strongest Bragg peak is over half a perfect crystal's. Glassy ones have 0.15 to 0.4 of it, and some lie between.", "The hybrid's gaps of these glasses can miss those of real films by about 2 eV either way. Silica's is 9.9 eV against a measured 8.9 (Afanas'ev and Stesmans, 2000)."], "quench_ps": 13.8, "partly_crystallised": false, "density_g_cm3": 4.023, "optical_permittivity_zz": 2.971, "gap_ev": {"r2scan": 4.426, "hse06": 5.492, "dielectric_dependent_pbe0": 7.103, "dielectric_dependent_pbe0_with_vibrations": 6.884}, "cations": {"Al": {"anions_around": 4.5, "median_bond_angstrom": 1.804}, "Hf": {"anions_around": 6.6, "median_bond_angstrom": 2.113}}, "largest_force_left_ev_angstrom": 0.032, "structure_from_learned_potential": {"lattice_angstrom": [[10.989, 0.0, 0.0], [0.0, 10.989, 0.0], [0.0, 0.0, 10.989]], "sites_fractional": [["O", 0.6019, 0.8558, 0.2652], ["O", 0.9657, 0.2408, 0.1224], ["O", 0.312, 0.994, 0.6605], ["O", 0.2027, 0.5906, 0.2011], ["O", 0.6717, 0.5136, 0.6376], ["Al", 0.4358, 0.8872, 0.9042], ["Al", 0.6993, 0.4143, 0.5089], ["O", 0.8087, 0.2705, 0.2772], ["O", 0.3077, 0.9505, 0.9797], ["O", 0.1298, 0.8639, 0.8333], ["O", 0.1094, 0.151, 0.6789], ["O", 0.5073, 0.017, 0.1334], ["Al", 0.495, 0.7297, 0.7048], ["O", 0.3763, 0.7958, 0.2159], ["Al", 0.7951, 0.259, 0.1051], ["O", 0.453, 0.1729, 0.6357], ["Al", 0.5586, 0.5088, 0.2598], ["O", 0.4061, 0.427, 0.2484], ["O", 0.1693, 0.098, 0.0731], ["Al", 0.644, 0.7419, 0.3729], ["Al", 0.3296, 0.5086, 0.1267], ["Hf", 0.9682, 0.4676, 0.9169], ["Al", 0.6294, 0.9677, 0.4914], ["Al", 0.814, 0.6095, 0.1824], ["Al", 0.2377, 0.7373, 0.2703], ["O", 0.2647, 0.6951, 0.421], ["O", 0.9683, 0.6752, 0.2497], ["O", 0.3126, 0.0253, 0.2459], ["Al", 0.3336, 0.0697, 0.0915], ["O", 0.4604, 0.7411, 0.557], ["Hf", 0.9345, 0.0811, 0.7414], ["O", 0.7351, 0.9116, 0.9414], ["O", 0.3817, 0.4732, 0.4962], ["Al", 0.0751, 0.1282, 0.5222], ["O", 0.7611, 0.1082, 0.8271], ["Al", 0.3582, 0.0906, 0.5094], ["Hf", 0.7272, 0.7279, 0.9146], ["O", 0.0524, 0.8362, 0.0405], ["O", 0.6383, 0.3102, 0.7526], ["O", 0.3235, 0.6595, 0.0081], ["Al", 0.8315, 0.5539, 0.641], ["Al", 0.6923, 0.2013, 0.3618], ["Al", 0.585, 0.4689, 0.7809], ["Al", 0.0508, 0.5356, 0.2154], ["O", 0.2971, 0.1942, 0.8405], ["Al", 0.889, 0.985, 0.3708], ["O", 0.1128, 0.5981, 0.8883], ["O", 0.8566, 0.4573, 0.5088], ["O", 0.6479, 0.0332, 0.6362], ["O", 0.3619, 0.7917, 0.7885], ["Al", 0.9338, 0.8531, 0.5935], ["O", 0.625, 0.7989, 0.7686], ["Al", 0.2726, 0.4541, 0.6088], ["Al", 0.1382, 0.9637, 0.9673], ["Al", 0.4098, 0.6294, 0.4633], ["O", 0.5943, 0.4189, 0.3896], ["O", 0.131, 0.8582, 0.266], ["O", 0.8934, 0.4826, 0.7632], ["O", 0.2889, 0.4014, 0.7619], ["O", 0.8818, 0.6937, 0.5896], ["Al", 0.0442, 0.7446, 0.9045], ["Al", 0.1542, 0.6762, 0.5387], ["O", 0.4101, 0.2082, 0.0572], ["Al", 0.9096, 0.6785, 0.4226], ["O", 0.9345, 0.8389, 0.4267], ["O", 0.1303, 0.3838, 0.5989], ["O", 0.2011, 0.0476, 0.4597], ["O", 0.2375, 0.6069, 0.6566], ["O", 0.9544, 0.022, 0.5511], ["O", 0.1091, 0.8137, 0.6066], ["Al", 0.691, 0.9628, 0.7844], ["O", 0.3431, 0.2333, 0.44], ["O", 0.4934, 0.5661, 0.1108], ["O", 0.7392, 0.0492, 0.3937], ["Al", 0.1676, 0.2825, 0.7523], ["Al", 0.0583, 0.1936, 0.003], ["O", 0.4678, 0.5814, 0.7611], ["O", 0.5482, 0.2126, 0.2923], ["Al", 0.7795, 0.2673, 0.8179], ["O", 0.8631, 0.9203, 0.2153], ["O", 0.0159, 0.0788, 0.3097], ["O", 0.4947, 0.4061, 0.9109], ["O", 0.0466, 0.5863, 0.4612], ["O", 0.5082, 0.0122, 0.8373], ["Al", 0.6108, 0.1899, 0.6453], ["Al", 0.4428, 0.3325, 0.3758], ["O", 0.6362, 0.3094, 0.0765], ["Al", 0.6063, 0.4595, 0.0268], ["Al", 0.9901, 0.8269, 0.1888], ["Al", 0.5578, 0.1788, 0.1317], ["Al", 0.4555, 0.9408, 0.2732], ["O", 0.0007, 0.251, 0.4526], ["O", 0.6803, 0.2542, 0.5163], ["O", 0.8337, 0.3309, 0.9547], ["Al", 0.1663, 0.0128, 0.3078], ["Al", 0.2307, 0.8649, 0.7069], ["O", 0.6725, 0.5463, 0.9036], ["O", 0.7705, 0.6448, 0.3428], ["Al", 0.4446, 0.7191, 0.0925], ["O", 0.6942, 0.5053, 0.1656], ["O", 0.8893, 0.2482, 0.7065], ["O", 0.853, 0.9115, 0.7237], ["O", 0.5359, 0.8044, 0.0003], ["O", 0.6876, 0.825, 0.4956], ["Al", 0.0166, 0.4122, 0.4786], ["Hf", 0.2962, 0.571, 0.8509], ["O", 0.2777, 0.4279, 0.0003], ["O", 0.5215, 0.6394, 0.3474], ["O", 0.0338, 0.4073, 0.3054], ["Al", 0.3685, 0.3088, 0.9361], ["O", 0.9396, 0.522, 0.0954], ["O", 0.7605, 0.7346, 0.0965], ["Al", 0.9715, 0.2493, 0.2896], ["Al", 0.3923, 0.0927, 0.7589], ["Hf", 0.6982, 0.9293, 0.1187], ["O", 0.0809, 0.3162, 0.8929], ["O", 0.021, 0.0686, 0.9074], ["O", 0.4761, 0.9943, 0.4319], ["O", 0.8978, 0.6914, 0.8828], ["O", 0.7184, 0.111, 0.1176]]}, "structure_after_r2scan": {"lattice_angstrom": [[10.743, 0.116, -0.024], [0.116, 11.052, 0.072], [-0.024, 0.072, 11.104]], "sites_fractional": [["O", 0.6029, 0.8534, 0.2624], ["O", 0.9666, 0.246, 0.1254], ["O", 0.3149, 0.9996, 0.6563], ["O", 0.2076, 0.5895, 0.1994], ["O", 0.6689, 0.5217, 0.6347], ["Al", 0.4333, 0.8802, 0.9013], ["Al", 0.7003, 0.4076, 0.5214], ["O", 0.8076, 0.2678, 0.2801], ["O", 0.3076, 0.9508, 0.9776], ["O", 0.1256, 0.8736, 0.8276], ["O", 0.1128, 0.1463, 0.6786], ["O", 0.5074, 0.0193, 0.1339], ["Al", 0.4947, 0.7308, 0.6987], ["O", 0.3753, 0.7941, 0.2146], ["Al", 0.7923, 0.2622, 0.1099], ["O", 0.4633, 0.1757, 0.6434], ["Al", 0.5619, 0.4999, 0.264], ["O", 0.408, 0.4176, 0.2588], ["O", 0.1664, 0.0999, 0.065], ["Al", 0.6418, 0.7379, 0.3705], ["Al", 0.3288, 0.4908, 0.14], ["Hf", 0.9664, 0.4769, 0.9185], ["Al", 0.6287, 0.9614, 0.4851], ["Al", 0.8148, 0.6146, 0.1828], ["Al", 0.2383, 0.7342, 0.2723], ["O", 0.2645, 0.688, 0.4205], ["O", 0.9731, 0.6778, 0.2476], ["O", 0.3092, 0.0264, 0.2399], ["Al", 0.3327, 0.0706, 0.0859], ["O", 0.4623, 0.7368, 0.5514], ["Hf", 0.9359, 0.0799, 0.738], ["O", 0.7339, 0.9177, 0.936], ["O", 0.3875, 0.4669, 0.5028], ["Al", 0.0787, 0.125, 0.523], ["O", 0.7396, 0.12, 0.7931], ["Al", 0.3604, 0.086, 0.5123], ["Hf", 0.7261, 0.7318, 0.9168], ["O", 0.0536, 0.8378, 0.035], ["O", 0.642, 0.3239, 0.7483], ["O", 0.3238, 0.6821, 0.987], ["Al", 0.8316, 0.5569, 0.6404], ["Al", 0.6927, 0.2034, 0.3711], ["Al", 0.5875, 0.4752, 0.7815], ["Al", 0.0528, 0.5356, 0.2168], ["O", 0.2951, 0.1906, 0.8415], ["Al", 0.8875, 0.9834, 0.3609], ["O", 0.1132, 0.5997, 0.8838], ["O", 0.8592, 0.4531, 0.5173], ["O", 0.6402, 0.0183, 0.6281], ["O", 0.3628, 0.7991, 0.7775], ["Al", 0.9327, 0.8548, 0.5924], ["O", 0.6247, 0.795, 0.7684], ["Al", 0.2776, 0.4483, 0.6165], ["Al", 0.1357, 0.9681, 0.9641], ["Al", 0.4127, 0.6218, 0.4656], ["O", 0.6021, 0.4083, 0.3938], ["O", 0.1297, 0.857, 0.2639], ["O", 0.8816, 0.4838, 0.7689], ["O", 0.29, 0.3961, 0.7697], ["O", 0.8867, 0.6941, 0.5895], ["Al", 0.0476, 0.749, 0.9001], ["Al", 0.1554, 0.673, 0.5409], ["O", 0.4079, 0.2107, 0.0545], ["Al", 0.9116, 0.6829, 0.4227], ["O", 0.9349, 0.8418, 0.4268], ["O", 0.1318, 0.3807, 0.6039], ["O", 0.2028, 0.0412, 0.4572], ["O", 0.2382, 0.6001, 0.6577], ["O", 0.9568, 0.0221, 0.5554], ["O", 0.1121, 0.8126, 0.6049], ["Al", 0.6842, 0.9585, 0.7775], ["O", 0.3399, 0.2313, 0.451], ["O", 0.4793, 0.5617, 0.1141], ["O", 0.7381, 0.0477, 0.3924], ["Al", 0.1606, 0.2812, 0.7518], ["Al", 0.0514, 0.1981, 0.0008], ["O", 0.4671, 0.5854, 0.7586], ["O", 0.5456, 0.2076, 0.2995], ["Al", 0.7834, 0.2784, 0.8169], ["O", 0.8639, 0.9233, 0.21], ["O", 0.0137, 0.0797, 0.3084], ["O", 0.4916, 0.4125, 0.911], ["O", 0.048, 0.5844, 0.4607], ["O", 0.5087, 0.0047, 0.8364], ["Al", 0.6272, 0.1786, 0.661], ["Al", 0.4442, 0.326, 0.3872], ["O", 0.6284, 0.3195, 0.0934], ["Al", 0.6021, 0.4645, 0.0282], ["Al", 0.9902, 0.826, 0.1804], ["Al", 0.5544, 0.1828, 0.138], ["Al", 0.4535, 0.9392, 0.2703], ["O", 0.0068, 0.2504, 0.4524], ["O", 0.6903, 0.2468, 0.5271], ["O", 0.8278, 0.331, 0.9588], ["Al", 0.1652, 0.0089, 0.3078], ["Al", 0.2298, 0.8727, 0.702], ["O", 0.6703, 0.5526, 0.9083], ["O", 0.7747, 0.6433, 0.3415], ["Al", 0.4379, 0.7173, 0.09], ["O", 0.6919, 0.5156, 0.164], ["O", 0.9047, 0.2527, 0.7194], ["O", 0.8523, 0.9107, 0.7243], ["O", 0.5385, 0.803, 0.0044], ["O", 0.6897, 0.8188, 0.4899], ["Al", 0.0202, 0.4104, 0.4795], ["Hf", 0.3005, 0.5689, 0.8545], ["O", 0.2761, 0.4312, 0.0058], ["O", 0.5228, 0.6308, 0.3477], ["O", 0.037, 0.4075, 0.3067], ["Al", 0.3636, 0.3114, 0.9299], ["O", 0.9404, 0.524, 0.0973], ["O", 0.7681, 0.7419, 0.0953], ["Al", 0.9741, 0.2501, 0.2911], ["Al", 0.3946, 0.0938, 0.7582], ["Hf", 0.6945, 0.9332, 0.1127], ["O", 0.0789, 0.3209, 0.8941], ["O", 0.0098, 0.0736, 0.9083], ["O", 0.4724, 0.9889, 0.4276], ["O", 0.9002, 0.6891, 0.886], ["O", 0.7166, 0.1156, 0.1105]]}, "run_times": ["r²SCAN and HSE06 on the channel's crystal in our DFT code (8 atoms): 120 s on 16 vCPUs (Intel Xeon).", "melt and quench of the insulator on the channel with PET-MAD, 10 runs (239 atoms): 522 to 1,319 s each on 16 vCPUs (AMD EPYC, Intel Xeon).", "r²SCAN relaxation of the stack in our DFT code, 10 runs (239 atoms): 131 to 323 s each on 16 vCPUs (AMD EPYC, Intel Xeon).", "melt, quench and vibrations of the glass with PET-MAD, on its energy's gradient, 6 runs (120 atoms): 5,559 to 5,728 s each on 4 vCPUs (AMD EPYC).", "r²SCAN relaxation of the glass in our DFT code, 6 runs (120 atoms): 136 to 316 s each on 16 vCPUs (AMD EPYC, Intel Xeon).", "levels of the glass in our DFT code, once with HSE06 and twice with dielectric-dependent PBE0, 6 runs (120 atoms): 265 to 451 s each on 16 vCPUs (AMD EPYC, Intel Xeon)."]}